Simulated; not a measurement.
{"formula": "Mg2InGa6", "space_group": "Immm", "property": "relaxed structure and formation energy", "method": {"name": "r²SCAN", "program": "dft", "known_error": "On alloys and other crystals with few anions or none in our tests, it missed measured formation enthalpies by 0.05 eV per atom and volumes by 1.5% on average. Its competing phases and elements may have used any of our builds. Put on one zero, their energies agreed within 0.13 meV per atom in nine of ten, but about one magnetic run in fifty ended in another state."}, "notes": ["A learned potential took the relaxation's first steps, and DFT finished it. No distortion of lower symmetry was looked for, except any that an order of spins or orbitals brings, so the crystal may be unstable against one.", "The hull is built from a list of measured and predicted phases of these elements, in the same method. Most of those were relaxed by a learned potential and then loosely by DFT, which in a few left the potential's cell as it was.", "The states at the Fermi level are averaged over about 0.1 eV.", "A label such as Ga1 counts that element's sites, in the structure's order.", "The formation energy is relative to hcp Mg, tetragonal In and α-Ga.", "Our list of phases has no other structure of this formula, so none was compared."], "structure": {"cell": {"a": 4.06, "b": 7.053, "c": 12.506}, "sites": [["Mg", "4i", 0, 0, 0.3771], ["In", "2b", 0, 0.5, 0.5], ["Ga", "4g", 0, 0.3152, 0], ["Ga", "8l", 0, 0.1879, 0.1887]], "relaxed_in": "r²SCAN", "before_relaxation": {"source": "a calculated one from the Alexandria database", "space_group": "Immm", "cell": {"a": 4.101, "b": 7.168, "c": 12.664}, "sites": [["Mg", "4i", 0, 0, 0.3777], ["In", "2b", 0, 0.5, 0.5], ["Ga", "4g", 0, 0.3155, 0], ["Ga", "8l", 0, 0.1879, 0.1889]]}}, "values": {"formation_energy_eV_per_atom": -0.06, "energy_above_hull_meV_per_atom": 47, "cohesive_energy_eV_per_atom": 2.6, "band_gap_eV": 0.0, "states_at_fermi_level_per_eV_per_atom": 0.31, "unenhanced_sommerfeld_coefficient_mJ_per_K2_per_mol_of_atoms": 0.73, "density_g_per_cm3": 5.4, "volume_Å3_per_atom": 19.9, "magnetic_order": "none", "dimensions_of_bonding": 3, "is_polar": false, "nearest_neighbours_Å": {"Ga–Ga": 2.52, "Mg–Ga": 2.7, "In–Ga": 3.01}, "neighbours": {"Mg": "10 Ga (2 at 2.70, 4 at 2.86 and 4 at 3.11 Å) and 1 Mg at 3.07 Å", "In": "12 Ga (4 at 3.01 and 8 at 3.38 Å)", "Ga1": "3 Ga (2 at 2.52 and 1 at 2.61 Å), 4 Mg at 2.86 Å and 2 In at 3.01 Å", "Ga2": "4 Ga (1 at 2.52, 1 at 2.65 and 2 at 2.69 Å), 3 Mg (1 at 2.70 and 2 at 3.11 Å) and 2 In at 3.38 Å"}, "shortest_distances_of_other_pairs_Å": {"Mg–In": 3.85}, "lowest_mixture_of_other_formulas": [{"formula": "Mg2Ga5", "space_group": "I4/mmm", "share_of_atoms": 0.778, "formation_energy_eV_per_atom": -0.137, "structure_is_from": "the Materials Project"}, {"formula": "Ga", "share_of_atoms": 0.111}, {"formula": "In", "share_of_atoms": 0.111}], "energy_above_that_mixture_meV_per_atom": 47}, "notes_on_the_results": {"notes": ["No moments survive from a start with parallel spins."]}, "run_times": {"relaxation_and_ground_state": ["The learned potential PET-MAD, first guess at the structure, which DFT may not use (9 atoms): 12 s on 4 vCPUs (AMD EPYC).", "r²SCAN single point, 4 runs (9 atoms): from 8 s (192 k-points, light settings) to 16 s (480 k-points) on 4 vCPUs (AMD EPYC), summing to 50 s.", "r²SCAN relaxation, 2 runs (9 atoms): 12 s (480 k-points, 5 steps) and 15 s (243 k-points, 7 steps) on 16 vCPUs (AMD EPYC).", "r²SCAN single point with band energies (9 atoms, 240 k-points, bands at 192 k-points): 9 s on 16 vCPUs (AMD EPYC).", "Together these used 14 vCPU-minutes."]}}